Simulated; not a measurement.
{"property": "formation energy and charge levels of a defect in a 2D semiconductor or insulator", "host": "monolayer MoS₂ (2H) under 2% biaxial tension", "formula": "MoS2", "defect": "a vacancy on a site of Mo", "symbol": "v_Mo", "series": ["Atoms on a site of Mo, in monolayer MoS₂ under 2% biaxial tension, with what is put in changing", "v_Mo in monolayer MoS₂, with the biaxial strain changing"], "method": "Plane-wave PAW DFT in our DFT code, on a free-standing monolayer that repeats only in its plane, with no symmetry and no vibrations. r²SCAN+rVV10 made 107 rough relaxations in a cell of 48 sites at one k-point, from different sites, remade bonds, random moves and net spins, and from the lowest neutral shapes among 120 relaxations in the learned potential PET-MAD and in another. r²SCAN+rVV10 relaxed the lowest few at each charge in the main cell of 108 sites at Γ, and HSE06, which has no dispersion here, relaxed the lowest few of those, and each charge's shape at the next. r²SCAN+rVV10 also tried HSE06's lowest. rev-vdW-DF2 relaxed only r²SCAN+rVV10's lowest, or failing that HSE06's. Each of these three functionals has its own lattice, which is strained and held. Forces were brought under 0.025 eV/Å. The charges from −2 to +2 were tried. The screened hybrid is a single point on HSE06's structure. It is r²SCAN with a share of exact exchange that follows the sheet's calculated screening, from 6% at short range to 100% at long range. Spin–orbit coupling is only in the values that name it, which are single points with any moment along the normal. Each listed charge's lowest state in the main cell was tested by our DFT code's search for lower electronic states. A charged cell is corrected to a lone defect by our own form of the dielectric-slab correction (after Komsa and others, Phys. Rev. X 4, 031044), with r²SCAN+rVV10's static polarisabilities and the far atoms' potentials.", "lab_check_and_known_error": "This kind missed its lab check for levels, sites and ionisation energies, and passed it for the type of doping. The levels were measured by tunnelling in Mo and W dichalcogenides on substrates, while these sheets are free, and are themselves uncertain by 0.1 to 0.35 eV. With spin–orbit shifts added, HSE06's one-electron levels missed 21 measured depths by 0.30 eV on average (14% of the gap, against a mark of 10%), mostly by being shallower, and ordered 87% of clearly different pairs rightly. Its charge transition levels missed 12 by 0.29 eV (15%), the screened hybrid's by 0.27 (14%), and both ordered only 55% rightly. HSE06 had the measured type of doping in 24 of 26 cases, and the site, shape or spin in 10 of 14, some of them measured on thicker crystals, and two hosts' ionisation energies missed by 3% on average. Before doubtful measurements were set aside those were 25 of 29, 10 of 15 and, for three hosts, 6%. No formation energy was checked against a measurement. In r²SCAN+rVV10, and mostly in Mo and W dichalcogenides, a cell about twice as large moved formation energies and levels by 0.02 eV on average (under 1% of the mean energy or gap), though a shallow carrier's can move by 0.2. In that functional VASP repeated 49 formation energies to 0.02 eV on average (0.7% of their mean size), and 99 levels to under 0.01 eV (0.3% of the gap). In 59 cases from across this kind, a search with three times the starts found an HSE06 state that was over 0.1 eV lower (4% of a typical gap) at 10 of 195 charges, by up to 0.85 eV, though at none in a Mo or W dichalcogenide.", "definitions": "A defect counts as named while its guests stay near their sites and no other atom leaves its own by most of a bond. Other defects of the same atoms, such as swaps, weren't searched in full. Charge transition levels are thermodynamic, between the lowest shapes and spins found at each charge, and include the weakly screened energy of charging a sheet in vacuum. Of the band gaps, only the screened hybrid's and G₀W₀'s have that energy too, so a level just beyond another method's edge (a negative depth) can be inside a free sheet's gap. The screened hybrid's depths can be a few tenths of an eV too large, as its gap is mostly wider than G₀W₀'s and lacks spin–orbit coupling. A substrate or a dielectric would narrow the gap, and make donors and acceptors shallower. A carrier spreads over the cell if its mean weight on the outer half of the atoms is over 60% of that on all. A charge that is only such a carrier isn't counted, and a method that doesn't hold a charge has no value for its levels. A defect that is positive at mid-gap acts as a donor, and one that is negative as an acceptor, while a neutral one may still be a deep trap. There two charges are given where a level lies within 0.1 eV, and a neutral defect's spread carrier counts as given up. The screening length is 2π times the in-plane polarisability. One-electron levels are Kohn–Sham eigenvalues above that method's valence band, aligned by the far atoms with no charge correction. They're among the ten bands on either side of the last filled one, less those that spread over the cell. Without spin or spin–orbit coupling each holds two electrons. HSE06's solid reservoirs have r²SCAN+rVV10's cells, which are scaled to its own minimum unless they hold layers, chains or molecules. In a limit that is rich in one of the host's elements, the monolayer sets the other's, and no further compound is considered. A method in which the monolayer is unstable against its elements has no such limits. Heights count from the bent sheet, and nearest atoms are in Å from the defect's middle, with z along the normal. Moments are Hirshfeld's. A small v is a vacancy.", "notes": ["v_Mo(+1) is counted, in r²SCAN+rVV10 and the runs that start from it, with another shape. There: A site of Mo is empty, and around it S–S is 2.06, 2.97, 3.01, 3.15 (×4) and 3.50 (×2) Å, against 3.07 and 3.24 Å in the perfect sheet. Of the host's atoms, these have drawn together: S–S from 3.07 to 2.06 Å.", "v_Mo(+1) has opposed moments in HSE06, which favours them, so it may be a broken-symmetry stand-in for the true spin state. Its largest moment is 0.7 μB there, and 0.5 in r²SCAN+rVV10.", "v_Mo(0) has another spin within 0.05 eV in HSE06, so its spin is undecided.", "v_Mo(0) has opposed moments in HSE06, which favours them, so it may be a broken-symmetry stand-in for the true spin state. Its largest moment is 0.6 μB there, and 0.5 in r²SCAN+rVV10.", "v_Mo(-2) has opposed moments in HSE06, which favours them, so it may be a broken-symmetry stand-in for the true spin state. Its largest moment is 0.5 μB there, and 0.0 in r²SCAN+rVV10.", "In HSE06 the level to the charge +2 lies well inside the valence band, and isn't listed.", "In HSE06 and the screened hybrid the charge +1 is stable over less than 0.15 eV, which is within the method's error.", "In the screened hybrid the charge -2 is stable over less than 0.15 eV, which is within the method's error."], "host_values": {"lattice_constants_Å": {"HSE06": [3.213], "r²SCAN+rVV10": [3.236], "rev-vdW-DF2": [3.233]}, "bonds_in_HSE06_Å": {"Mo–S": [2.4]}, "band_gap_eV": {"HSE06": 1.75, "screened hybrid": 2.24, "r²SCAN+rVV10": 1.29, "rev-vdW-DF2": 1.31, "r²SCAN+rVV10 with spin–orbit coupling": 1.29}, "valence_band_from_the_vacuum_eV": {"HSE06": -6.28, "screened hybrid": -6.51, "r²SCAN+rVV10": -6.02, "rev-vdW-DF2": -6.06, "r²SCAN+rVV10 with spin–orbit coupling": -6.01}, "static_screening_length_in_r²SCAN+rVV10_Å": 43.9, "formation_energy_eV_per_formula_unit": {"HSE06": -2.88, "r²SCAN+rVV10": -2.74, "rev-vdW-DF2": -2.64}}, "formation_energy_when_neutral_eV": {"from bcc Mo": {"HSE06": 7.51, "r²SCAN+rVV10": 7.11, "rev-vdW-DF2": 6.87}, "Mo-rich": {"HSE06": 7.51, "r²SCAN+rVV10": 7.11, "rev-vdW-DF2": 6.87}, "S-rich": {"HSE06": 4.63, "r²SCAN+rVV10": 4.38, "rev-vdW-DF2": 4.23}}, "charge_with_the_Fermi_level_at_mid_gap": {"HSE06": "0 or -1", "screened hybrid": "0 or -1", "r²SCAN+rVV10": "0 or -1", "rev-vdW-DF2": "0 or -1"}, "charges_stable_within_the_gap": {"HSE06": [1, 0, -1], "screened hybrid": [1, 0, -1, -2]}, "charge_transition_levels": [{"transition": "(+1/0)", "caution": "Some of these results are doubtful; see the notes after them.", "from_the_vacuum_eV": {"HSE06": -6.21, "screened hybrid": -6.4, "r²SCAN+rVV10": -6.33, "rev-vdW-DF2": -6.35, "r²SCAN+rVV10 with spin–orbit coupling": -6.33}, "above_the_valence_band_eV": {"HSE06": 0.06, "screened hybrid": 0.11, "r²SCAN+rVV10": -0.32, "rev-vdW-DF2": -0.29, "r²SCAN+rVV10 with spin–orbit coupling": -0.32}, "below_the_conduction_band_eV": {"HSE06": 1.69, "screened hybrid": 2.13, "r²SCAN+rVV10": 1.61, "rev-vdW-DF2": 1.6, "r²SCAN+rVV10 with spin–orbit coupling": 1.6}, "notes_on_the_results": {"caution": ["At the charge +1, r²SCAN+rVV10 has another shape or spin than HSE06, and rev-vdW-DF2 starts from that."]}}, {"transition": "(0/-1)", "from_the_vacuum_eV": {"HSE06": -5.34, "screened hybrid": -5.33, "r²SCAN+rVV10": -5.35, "rev-vdW-DF2": -5.35, "r²SCAN+rVV10 with spin–orbit coupling": -5.35}, "above_the_valence_band_eV": {"HSE06": 0.94, "screened hybrid": 1.17, "r²SCAN+rVV10": 0.66, "rev-vdW-DF2": 0.71, "r²SCAN+rVV10 with spin–orbit coupling": 0.66}, "below_the_conduction_band_eV": {"HSE06": 0.81, "screened hybrid": 1.06, "r²SCAN+rVV10": 0.63, "rev-vdW-DF2": 0.6, "r²SCAN+rVV10 with spin–orbit coupling": 0.63}}, {"transition": "(-1/-2)", "from_the_vacuum_eV": {"HSE06": -4.34, "screened hybrid": -4.32, "r²SCAN+rVV10": -4.34, "rev-vdW-DF2": -4.42, "r²SCAN+rVV10 with spin–orbit coupling": -4.34}, "above_the_valence_band_eV": {"HSE06": 1.94, "screened hybrid": 2.18, "r²SCAN+rVV10": 1.67, "rev-vdW-DF2": 1.64, "r²SCAN+rVV10 with spin–orbit coupling": 1.67}, "below_the_conduction_band_eV": {"HSE06": -0.18, "screened hybrid": 0.06, "r²SCAN+rVV10": -0.38, "rev-vdW-DF2": -0.33, "r²SCAN+rVV10 with spin–orbit coupling": -0.38}}], "agreement_of_the_methods": "HSE06, r²SCAN+rVV10 and rev-vdW-DF2 agree on the sign of the formation energy from the elements, and span 0.64 eV, or 9% of the largest. HSE06, screened hybrid, r²SCAN+rVV10 and rev-vdW-DF2 agree on its charge at mid-gap, though a level lies close to there. From the vacuum, the 4 functionals' (+1/0) levels span 0.19 eV, or 11% of HSE06's gap. From the vacuum, the 4 functionals' (0/-1) levels span 0.02 eV, or 1% of HSE06's gap. From the vacuum, the 4 functionals' (-1/-2) levels span 0.10 eV, or 6% of HSE06's gap.", "states": [{"charge": 1, "method": "HSE06", "net_spin_μB": 1, "structure": "A site of Mo is empty, and around it S–S is 2.06 (×2), 2.95 (×2), 3.08 and 3.29 (×4) Å, against 3.06 and 3.21 Å in the perfect sheet. Of the host's atoms, these have drawn together: S–S from 3.06 to 2.06 Å (×2).", "largest_moments_μB": ["Mo -0.68", "Mo 0.65", "Mo 0.46", "Mo 0.43", "Mo -0.16", "Mo 0.16"], "one_electron_levels_in_the_gap_eV": {"HSE06": ["1.07: up, empty, 67% on Mo, 33% on S", "1.35: up, empty, 73% on Mo, 27% on S", "1.69: up, empty, 69% on Mo, 31% on S", "0.67: down, empty, 68% on Mo, 32% on S", "1.07: down, empty, 68% on Mo, 32% on S"], "r²SCAN+rVV10 with spin–orbit coupling": ["0.09: empty", "0.27 (×2): empty", "0.56: empty", "0.62: empty", "1.15 (×2): empty"]}, "charge_correction_eV": 0.77, "nearest_atoms": ["S -0.02 1.69 1.03", "S -0.02 1.69 -1.03", "S 1.46 -0.86 1.03", "S 1.46 -0.86 -1.03", "S -1.79 -1.03 1.54", "S -1.79 -1.03 -1.54", "Mo -1.72 -2.83 0.00", "Mo -3.31 -0.07 0.00", "Mo 1.74 2.95 0.00", "Mo 3.43 0.03 0.00", "Mo 1.70 -3.00 0.00", "Mo -1.75 2.97 0.00"], "next_states_found": [{"higher_by_eV": {"HSE06": 0.12}, "net_spin_μB": 3, "structure": "A site of Mo is empty, and around it S–S is 2.05, 2.81, 3.09 (×3), 3.21 (×2) and 3.53 (×2) Å, against 3.06 and 3.21 Å in the perfect sheet. Of the host's atoms, these have drawn together: S–S from 3.06 to 2.05 Å."}, {"higher_by_eV": {"HSE06": 0.13}, "net_spin_μB": 1, "structure": "A site of Mo is empty, and around it S–S is 2.05, 2.80, 3.08 (×2), 3.10, 3.21 (×2) and 3.52 (×2) Å, against 3.06 and 3.21 Å in the perfect sheet. Of the host's atoms, these have drawn together: S–S from 3.06 to 2.05 Å. Its moments are opposed (a broken-symmetry state), so this isn't a true gap between multiplets."}]}, {"charge": 0, "method": "HSE06", "net_spin_μB": 0, "structure": "A site of Mo is empty, and around it S–S is 2.04, 3.10 (×2), 3.17 (×4) and 3.65 (×2) Å, against 3.06 and 3.21 Å in the perfect sheet. Of the host's atoms, these have drawn together: S–S from 3.06 to 2.04 Å.", "largest_moments_μB": ["Mo -0.63", "Mo 0.63", "Mo -0.21", "Mo 0.21"], "one_electron_levels_in_the_gap_eV": {"HSE06": ["0.91: up, empty, 68% on Mo, 32% on S", "1.35: up, empty, 65% on Mo, 35% on S", "0.92: down, empty, 68% on Mo, 32% on S", "1.35: down, empty, 65% on Mo, 35% on S"], "r²SCAN+rVV10 with spin–orbit coupling": ["0.44 (×2): empty", "0.80 (×2): empty"]}, "nearest_atoms": ["S 1.31 -0.76 1.01", "S 1.32 -0.76 -1.03", "S 0.04 2.09 -1.55", "S -1.79 -1.07 -1.55", "S -1.79 -1.07 1.55", "S 0.03 2.09 1.56", "Mo -1.52 2.88 0.01", "Mo -3.26 -0.12 0.01", "Mo 1.62 2.92 0.00", "Mo -1.71 -2.86 0.00", "Mo 1.65 -2.92 0.00", "Mo 3.36 0.03 0.00"], "next_states_found": [{"higher_by_eV": {"HSE06": 0.0}, "net_spin_μB": 2, "structure": "A site of Mo is empty, and around it S–S is 2.05, 3.11 (×2), 3.19 (×4) and 3.66 (×2) Å, against 3.06 and 3.21 Å in the perfect sheet. Of the host's atoms, these have drawn together: S–S from 3.06 to 2.05 Å."}, {"higher_by_eV": {"HSE06": 0.08}, "net_spin_μB": 2, "structure": "A site of Mo is empty, and around it S–S is 2.03, 2.80, 3.05 (×2), 3.09, 3.19 (×2) and 3.52 (×2) Å, against 3.06 and 3.21 Å in the perfect sheet. Of the host's atoms, these have drawn together: S–S from 3.06 to 2.03 Å. Its moments are opposed (a broken-symmetry state), so this isn't a true gap between multiplets."}]}, {"charge": -1, "method": "HSE06", "net_spin_μB": 1, "structure": "A site of Mo is empty, and around it S–S is 2.03, 3.07 (×2), 3.14 (×4) and 3.61 (×2) Å, against 3.06 and 3.21 Å in the perfect sheet. Of the host's atoms, these have drawn together: S–S from 3.06 to 2.03 Å.", "largest_moments_μB": ["Mo 0.63", "Mo 0.63", "Mo -0.25", "Mo -0.25", "Mo -0.06", "Mo -0.06"], "one_electron_levels_in_the_gap_eV": {"HSE06": ["0.06: up, filled, 92% on S, 8% on Mo", "0.10: up, filled, 62% on Mo, 38% on S", "1.37: up, empty, 67% on Mo, 33% on S", "0.02: down, filled, 90% on S, 10% on Mo", "0.20: down, filled, 92% on S, 8% on Mo", "0.36: down, filled, 69% on Mo, 31% on S", "1.23: down, empty, 64% on Mo, 36% on S", "1.41: down, empty, 61% on Mo, 39% on S"], "r²SCAN+rVV10 with spin–orbit coupling": ["0.03: filled", "0.09: filled", "0.18 (×2): filled", "0.25: filled", "0.73: empty", "0.87: empty", "0.96: empty"]}, "charge_correction_eV": 0.72, "nearest_atoms": ["S 1.31 -0.76 1.01", "S 1.32 -0.76 -1.02", "S -1.76 -1.07 -1.53", "S 0.05 2.06 -1.53", "S -1.76 -1.07 1.54", "S 0.05 2.06 1.54", "Mo -1.55 2.86 0.00", "Mo -3.25 -0.09 0.00", "Mo 1.61 2.91 0.00", "Mo -1.72 -2.85 0.00", "Mo 1.65 -2.92 0.00", "Mo 3.36 0.03 0.00"], "next_states_found": [{"higher_by_eV": {"HSE06": 0.15}, "net_spin_μB": 3, "structure": "A site of Mo is empty, and around it S–S is 2.04, 3.09 (×2), 3.18 (×4) and 3.60 (×2) Å, against 3.06 and 3.21 Å in the perfect sheet. Of the host's atoms, these have drawn together: S–S from 3.06 to 2.04 Å."}, {"higher_by_eV": {"HSE06": 0.43}, "net_spin_μB": 1, "structure": "A site of Mo is empty, and around it S–S is 3.08 (×2), 3.13, 3.49 (×2) and 3.55 (×4) Å, against 3.06 and 3.21 Å in the perfect sheet."}]}, {"charge": -2, "method": "HSE06", "net_spin_μB": 0, "structure": "A site of Mo is empty, and around it S–S is 2.02, 3.05 (×2), 3.11 (×4) and 3.60 (×2) Å, against 3.06 and 3.21 Å in the perfect sheet. Of the host's atoms, these have drawn together: S–S from 3.06 to 2.02 Å.", "largest_moments_μB": ["Mo -0.53", "Mo 0.53", "Mo 0.30", "Mo -0.30", "Mo 0.26", "Mo -0.26", "S -0.07"], "one_electron_levels_in_the_gap_eV": {"HSE06": ["0.08: up, filled, 90% on S, 10% on Mo", "0.22: up, filled, 66% on Mo, 34% on S", "0.33: up, filled, 91% on S, 9% on Mo", "0.55: up, filled, 65% on Mo, 35% on S", "1.62: up, empty, 62% on Mo, 38% on S", "0.08: down, filled, 90% on S, 10% on Mo", "0.22: down, filled, 66% on Mo, 34% on S", "0.33: down, filled, 91% on S, 9% on Mo", "0.55: down, filled, 65% on Mo, 35% on S", "1.62: down, empty, 62% on Mo, 38% on S"], "r²SCAN+rVV10 with spin–orbit coupling": ["0.13 (×2): filled", "0.27 (×2): filled", "0.31 (×2): filled", "0.54 (×2): filled", "1.10 (×2): empty"]}, "charge_correction_eV": 2.9, "nearest_atoms": ["S 1.30 -0.75 1.01", "S 1.30 -0.75 -1.02", "S -1.75 -1.06 1.53", "S 0.05 2.05 1.53", "S 0.04 2.05 -1.53", "S -1.76 -1.06 -1.53", "Mo -1.52 2.88 0.00", "Mo -3.25 -0.13 0.00", "Mo 1.62 -2.92 0.00", "Mo 3.34 0.06 0.00", "Mo -1.70 -2.88 0.00", "Mo 1.65 2.91 0.00"], "next_states_found": [{"higher_by_eV": {"HSE06": 0.12}, "net_spin_μB": 2, "structure": "A site of Mo is empty, and around it S–S is 2.02, 3.04, 3.06, 3.10 (×2), 3.14 (×2) and 3.55 (×2) Å, against 3.06 and 3.21 Å in the perfect sheet. Of the host's atoms, these have drawn together: S–S from 3.06 to 2.02 Å."}]}], "lowest_neutral_shapes_of_the_search": [{"method": "r²SCAN+rVV10, roughly, in the small cell", "above_the_lowest_eV": 0.0, "net_spin_μB": 0, "structure": "One S lies 0.23 Å along the normal and 1.11 Å sideways from a site of Mo, with 1 S at 2.03 Å and 2 Mo at 2.44 and 2.46 Å. From it, that site's other neighbours are 4 S at 3.09 (×2), 3.18 and 3.23 Å. A site of S is empty, and around it Mo–Mo is 3.30 Å, against 3.24 Å in the perfect sheet. Those two sites are 2.42 Å apart."}, {"method": "r²SCAN+rVV10, roughly, in the small cell", "above_the_lowest_eV": 0.02, "net_spin_μB": 2, "structure": "A site of Mo is empty, and around it S–S is 2.07, 3.11 (×2), 3.14 (×2), 3.16 (×2) and 3.58 (×2) Å, against 3.07 and 3.24 Å in the perfect sheet. Of the host's atoms, these have drawn together: S–S from 3.07 to 2.07 Å."}, {"method": "r²SCAN+rVV10, roughly, in the small cell", "above_the_lowest_eV": 0.14, "net_spin_μB": 0, "structure": "A site of Mo is empty, and around it S–S is 3.09 (×3) and 3.45 (×6) Å, against 3.07 and 3.24 Å in the perfect sheet."}, {"method": "r²SCAN+rVV10, roughly, in the small cell", "above_the_lowest_eV": 0.19, "net_spin_μB": 0, "structure": "A site of Mo is empty, and around it S–S is 2.06 (×2), 2.89 (×2), 3.04 and 3.22 (×4) Å, against 3.07 and 3.24 Å in the perfect sheet. Of the host's atoms, these have drawn together: S–S from 3.07 to 2.06 Å (×2)."}], "run_times": ["r²SCAN+rVV10 single point in our DFT code (48 atoms): 21 s on 4 vCPUs (Intel Xeon).", "r²SCAN+rVV10 rough relaxations of the search, up to eight in turn, in our DFT code, 25 runs (47 atoms): 18 to 1,895 s each on 4 vCPUs (AMD EPYC, Intel Xeon).", "relaxations with a learned potential, and not DFT (47 atoms): 7 s on one shared H100.", "relaxations with the learned potential PET-MAD, and not DFT (47 atoms): 63 s on 16 vCPUs (Intel Xeon).", "r²SCAN+rVV10 single point in our DFT code, 7 runs (107 to 108 atoms): 27 to 196 s each on 16 vCPUs (AMD EPYC, Intel Xeon).", "r²SCAN+rVV10 relaxation in our DFT code, 23 runs (107 atoms): 65 to 524 s each on 16 vCPUs (AMD EPYC, Intel Xeon, Intel Xeon 6975P-C, Intel Xeon Platinum 8259CL, Intel Xeon Platinum 8488C).", "HSE06 single point in our DFT code (108 atoms): 9 s on one H200.", "HSE06 relaxation in our DFT code, 22 runs (107 atoms): 90 to 1,944 s each on 16 vCPUs (AMD EPYC, Intel Xeon, Intel Xeon 6975P-C).", "HSE06 search for a lower electronic state in our DFT code, 7 runs (107 atoms): 29 to 131 s each on one H100.", "r²SCAN+rVV10 search for a lower electronic state in our DFT code, 8 runs (107 atoms): 179 to 1,030 s each on 16 vCPUs (AMD EPYC, Intel Xeon, Intel Xeon 6975P-C).", "screened hybrid single point in our DFT code (108 atoms): 485 s on 16 vCPUs (AMD EPYC).", "screened hybrid single point with a search for a lower electronic state in our DFT code, 5 runs (107 atoms): 74 to 135 s each on one H100.", "rev-vdW-DF2 single point in our DFT code (108 atoms): 69 s on 16 vCPUs (Intel Xeon).", "rev-vdW-DF2 relaxation with a search for a lower electronic state in our DFT code, 5 runs (107 atoms): 92 to 335 s each on 16 vCPUs (AMD EPYC, Intel Xeon).", "r²SCAN+rVV10 spin–orbit single point in our DFT code (108 atoms): 188 s on 32 vCPUs (Intel Xeon).", "r²SCAN+rVV10 spin–orbit single point with a search for a lower electronic state in our DFT code, 5 runs (107 atoms): 15 to 42 s each on one H100."]}